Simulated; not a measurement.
{"formula": "ScAsS3", "space_group": "Pnma", "property": "point defect", "of": {"defect": "Sc on As's site"}, "method": {"name": "r²SCAN+rVV10 supercell at one k-point, searched from several starting structures in PBEsol, corrected for its size, and set against HSE06's band edges", "program": "VASP 6.6.1, with our DFT code for the band edges and the permittivity, and pydefect 0.10.1 for the correction"}, "notes": ["Charges from +2 to −2 were calculated, in a supercell of 60 atoms whose images lie 9.5 Å apart. There, at one mean-value k-point, away from Γ, VASP relaxed 17 defect structures with PBEsol, and then, with r²SCAN+rVV10, the best at each charge that the defect held. A relaxation stops, often at its first step in the second functional, once it is predicted to gain under 4 meV more in the first or 8 meV in the second, and that gain is counted. One that runs out of steps may have up to 50 meV left. The size correction (after Kumagai and Oba) uses a static permittivity of 14 to 21 by axis.", "Where Sc has a partly filled d or f shell, its levels are less sure, since r²SCAN misplaces such a shell.", "An electron that might trap itself beside it wasn't sought. Only the nearest neighbours are listed, so longer bonds may be left out."], "caution": "Some of these results are doubtful; see the notes after them.", "structure": {"cell": {"a": 9.532, "b": 3.614, "c": 12.889}, "sites": [["Sc", "4c", 0.1503, 0.25, 0.0364], ["As", "4c", 0.0607, 0.25, 0.639], ["S", "4c", 0.1624, 0.25, 0.478], ["S", "4c", 0.304, 0.25, 0.2062], ["S", "4c", 0.4926, 0.25, 0.6183]], "relaxed_in": "r²SCAN+rVV10", "starting_structure": "a calculated one from the Alexandria database"}, "values": {"host_band_gap_eV": 1.59, "stable_charges": [0], "transition_levels": [], "formation_energy_with_fermi_level_at_valence_band_top_eV": {"+2": 0.62, "0": 0.6}, "formation_energy_with_fermi_level_in_mid_gap_eV": 0.6}, "ground_state": {"method": "r²SCAN+rVV10", "program": "our DFT code", "energy_above_hull_meV_per_atom": 48, "magnetic_order": "none"}, "notes_on_the_results": {"notes": ["Aligned by the mean electrostatic potential, HSE06's valence-band top lies 0.30 eV below r²SCAN+rVV10's, and its conduction-band bottom 0.26 eV above r²SCAN+rVV10's, whose gap is 1.03 eV with the supercell's settings. Unless it is said below, a deep level stays put while those edges move, so its depth changes by that edge's shift.", "The defect is neutral at every Fermi level, with no level in the gap. No positive state was found to be stable in the gap (though the crossing (+2/0) lies only 0.01 eV inside the valence band).", "At a charge of 0, it has 6 S at 2.50 to 2.86 Å, where As had 3 S at 2.29 to 2.38 Å, and lies 0.3 Å off the site.", "At a charge of +2 it or the atoms near it can rearrange, but the best such structure that was found misses being stable by 0.02 eV where it comes nearest: it has 5 S at 2.52 to 2.71 Å, where As had 3 S at 2.29 to 2.38 Å, and lies 1.1 Å off the site, and 2 S atoms have moved 0.7 to 0.8 Å towards the defect's site, and two S have formed a bond of 2.11 Å.", "These energies put the crystal 48 meV per atom above its competing phases of other formulas, so it is taken as level with them, which narrows the chemical potentials' range or fixes them.", "The remaining notes are on the crystal's structure and ground state.", "At its size, the gap in r²SCAN+rVV10 is typically 20 to 40% too narrow, by our tests, and can be under half the real one."], "on_the_method": {"known_error": "This sort of defect wasn't checked systematically, but donors' levels deeper than 0.1 eV were 0.4 eV from measured ones on average, and anion vacancies' 0.6 eV; formation energies were 0.5 eV off for Schottky and Frenkel pairs, nearly all in halides, and a like calculation of neutral oxygen vacancies was 0.8 eV off."}}, "run_times": {"this_property": ["Our DFT code, r²SCAN single point, 2 runs (20 atoms): 14 s (20 k-points) and 29 s (84 k-points) on 4 vCPUs (AMD EPYC).", "Our DFT code, r²SCAN single point with band energies (20 atoms, 20 k-points, bands at 66 k-points): 11 s on 16 vCPUs (AMD EPYC).", "Our DFT code, r²SCAN single point with band energies, 5 runs (20 atoms): from 13 s (20 k-points, bands at 5 k-points) to 19 s (20 k-points, bands at 14 k-points) on 4 vCPUs (AMD EPYC), summing to 83 s.", "Our DFT code, HSE06 single point with band energies (20 atoms, 48 k-points, bands at 2 k-points): 2.0 min on 32 vCPUs (AMD EPYC).", "Our DFT code, r²SCAN DFPT Γ-point phonons, permittivity and Born charges with their ground state (20 atoms, 60 k-points, further k-points of its own for the field's response): 2.6 min on 16 vCPUs (AMD EPYC).", "pydefect, finite-size charge corrections, 17 runs: 2 to 4 s each on 4 vCPUs, summing to 39 s.", "Its runs, timed or not, include those on the perfect crystal, and any on an element, but not those behind its hull of competing phases."]}}